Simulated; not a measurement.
{"formula": "Ca2GeS4", "space_group": "P2_1", "property": "refractive index and optical absorption", "method": {"name": "r²SCAN by independent particles, moved to HSE06's gap, without excitons, local fields, phonons or spin–orbit coupling", "program": "dft", "known_error": "In our tests on 54 crystals with direct gaps over 1.2 eV, it missed the refractive index measured below the gap by 3% on average, while Abbe numbers were about a quarter too high, and absorption near the edge was often only half the measured."}, "notes": ["The onsets share the error of HSE06's gap. In our tests on 150 semiconductors to which it gave 1 to 4 eV, HSE06 missed the measured gap by 0.3 eV on average, and was up to about 1 eV too narrow in ionic ones.", "The remaining notes are on the crystal's structure and ground state.", "The gap in r²SCAN is typically 20 to 30% too narrow, by our tests."], "caution": "The crystal's structure or ground state is in some doubt; see the notes after the results.", "structure": {"cell": {"a": 6.539, "b": 6.745, "c": 7.68, "beta": 107.41}, "sites": [["Ca", "2a", 0.2194, 0, 0.0525], ["Ca", "2a", 0.2513, 0.0196, 0.5621], ["Ge", "2a", 0.241, 0.4651, 0.8083], ["S", "2a", 0.0112, 0.7327, 0.2608], ["S", "2a", 0.0338, 0.7311, 0.7533], ["S", "2a", 0.4304, 0.4073, 0.0927], ["S", "2a", 0.44, 0.4196, 0.6246]], "relaxed_in": "r²SCAN", "starting_structure": "a calculated one from the Open Quantum Materials Database"}, "values": {"refractive_index_at_long_wavelengths": 2.23, "electronic_permittivity": 4.99, "refractive_index_at_589_nm": 2.32, "refractive_index_at_589_nm_by_polarisation": {"along b": 2.31, "along c": 2.32, "perpendicular to the bc plane": 2.35}, "birefringence_at_long_wavelengths": 0.04, "birefringence_at_589_nm": 0.043, "abbe_number": 19, "onset_of_direct_absorption_at_1_per_μm_eV": 3.81, "onset_above_band_gap_eV": 0.29, "onset_of_direct_absorption_at_10_per_μm_eV": 4.13, "direct_absorption_at_589_nm_per_μm": 0, "efficiency_of_an_ideal_solar_cell_0.5_μm_thick_by_direct_absorption_percent": 0.4}, "ground_state": {"method": "r²SCAN", "program": "dft", "energy_above_hull_meV_per_atom": 58, "magnetic_order": "none"}, "notes_on_the_results": {"notes": ["Every transition is moved up by 0.68 eV, which makes the least direct gap 3.53 eV, as in HSE06. That is also its band gap.", "The transition across r²SCAN's least direct gap, at Γ, is weak: its Kane energy 2|p|²/m is 0.02 eV, as a mean over polarisations. The first transition at that point whose mean Kane energy is 1 eV or more lies 0.29 eV higher.", "Some polarisation reaches 1 per μm at 3.80 eV, and at 3.90 eV all of them do, a spread of 0.10 eV. The first polarisation lies along b and the last along c, 90° apart.", "Up to 11 eV, the mean ε₂, smoothed by 0.1 eV, has a peak of 9.4 at 7.5 eV.", "The remaining notes are on the crystal's structure and ground state.", "The crystal lies 58 meV per atom above another structure of this formula, one from the Materials Project in space group Pnma."]}, "run_times": {"this_property": ["HSE06 single point with band energies (14 atoms, 30 k-points, bands at 5 k-points): 20 s on 16 vCPUs (AMD EPYC).", "r²SCAN single point with independent-particle optics (14 atoms, 60 k-points, 139 bands, k·p interpolation between the k-points): 65 s on 4 vCPUs (AMD EPYC).", "r²SCAN single point with independent-particle optics (14 atoms, 60 k-points, 1 k-point for the optics, 48 empty bands): 29 s on 4 vCPUs (AMD EPYC).", "Together these used 12 vCPU-minutes."]}}